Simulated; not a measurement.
{"formula": "V2W3Cr4", "space_group": "P-3m1", "property": "orbital make-up of the electronic states", "method": {"name": "r²SCAN, with Löwdin's projections of the states", "program": "our DFT code", "known_error": "In our tests on 61 crystals, our DFT code and VASP agreed within 0.05 eV on a centre and 1 point on a share nine times in ten, but another choice of orbitals often changes a share by 10 to 60% of itself, and typically moves a centre by 0.1 eV, or by 0.3 for an early metal's d and 0.7 for a metal's p."}, "notes": ["Our DFT code projects the states on free atoms' orbitals, made orthogonal by Löwdin's method, and our own script averages over energy, so counts and shares are approximate.", "A shell's centre is the mean energy of the middle 80% of its filled states, over all its element's atoms, and its marks are the means around their 10% and 90% points. Its count includes its share of the bonds, so a formally empty shell has one too.", "Energies are from the Fermi level, and states are counted down to −17 eV. A shell may have gaps between its marks, so its centre is a mean and needn't be a level. Weight in a distant band can pull a mark far out, and the centre too.", "Densities of states are of both spins, and are converged to about 5%, except beside narrow peaks and in dips. Those at the Fermi level are averaged over about 0.1 eV, so beside a steep edge they take in its tail.", "The rest of the states lies in shells that aren't named, such as most elements' outer s, or in no orbital, as between the atoms. Most metals' empty p shells aren't projected on, so their neighbours' counts and shares take in part of that weight.", "These states are calculated without spin–orbit coupling, which would split W 5d.", "The remaining notes are on the crystal's structure and ground state.", "r²SCAN puts the magnetic metals Cr, Fe and Co too low in energy beside many of their compounds, so one that has been made can seem unstable, most of all where that element is among its competing phases.", "r²SCAN can give a metal moments that are too large, or that the real one lacks, and can choose the wrong order."], "values": {"filled_shells": {"V 3d": {"electrons_per_atom": 3.8, "centre_eV": -1.81, "lower_mark_eV": -3.9, "upper_mark_eV": -0.5}, "W 5d": {"electrons_per_atom": 5.0, "centre_eV": -2.74, "lower_mark_eV": -4.4, "upper_mark_eV": -1.0}, "Cr 3d": {"electrons_per_atom": 5.2, "centre_eV": -1.91, "lower_mark_eV": -3.9, "upper_mark_eV": -0.6}}, "states_at_the_fermi_level_per_eV_per_atom": 0.48, "mean_states_per_eV_per_atom_in_ranges_from_the_fermi_level": {"−1.5 to 0 eV": 1.3, "−0.3 to 0 eV": 0.53, "0 to 0.3 eV": 0.43, "0 to 1.5 eV": 0.7}, "shares_at_the_fermi_level_percent": {"Cr 3d": 39, "V 3d": 23, "W 5d": 20, "the rest": 18}, "states_at_the_fermi_level_per_eV_per_atom_of_its_element": {"V 3d": 0.5, "W 5d": 0.29, "Cr 3d": 0.42}}, "structure": {"cell": {"a": 4.234, "c": 7.819}, "sites": [["V", "2d", "1/3", "2/3", 0.2152], ["W", "1a", 0, 0, 0], ["W", "2d", "1/3", "2/3", 0.563], ["Cr", "2c", 0, 0, 0.332], ["Cr", "2d", "1/3", "2/3", 0.8902]], "relaxed_in": "r²SCAN", "starting_structure": "a calculated one from the Alexandria database"}, "ground_state": {"method": "r²SCAN", "program": "our DFT code", "energy_above_hull_meV_per_atom": 119, "magnetic_order": "antiferromagnetic"}, "notes_on_the_results": {"notes": ["Within 1.5 eV of the Fermi level the density of states, per eV and atom and averaged over about 0.1 eV, is highest (1.90) at the upper end of that range. Within 1.5 eV of the Fermi level it is lowest (0.35) at +0.75 eV."]}, "run_times": {"this_property": ["Our DFT code, r²SCAN single point with density of states (18 atoms, 300 k-points, 1,620-point k-mesh for the density of states, spin-polarised): 52 s on 16 vCPUs (AMD EPYC)."]}}